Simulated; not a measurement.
{"formula": "RbCaI3", "space_group": "Cmcm", "property": "band gap", "method": {"name": "HSE06, without phonons or spin–orbit coupling, but for the values that name the coupling", "program": "dft"}, "notes": ["The change that spin–orbit coupling makes to the gap is from HSE06 made self-consistent with it.", "Coordinates of k are in the reciprocal axes of the conventional cell."], "values": {"band_gap_eV": 4.63, "gap_type": "indirect", "valence_top_at": "Γ", "conduction_bottom_at": "zone-boundary point k = (0, 1, 0)", "least_direct_gap_eV": 4.75, "least_direct_gap_at": "zone-boundary point k = (0, 1, 0)", "band_gap_with_spin_orbit_eV": 4.32, "least_direct_gap_with_spin_orbit_eV": 4.47}, "structure": {"cell": {"a": 4.579, "b": 15.204, "c": 11.758}, "sites": [["Rb", "4c", 0, 0.2519, 0.25], ["Ca", "4a", 0, 0, 0], ["I", "4c", 0, 0.9374, 0.25], ["I", "8f", 0, 0.3635, 0.5504]], "relaxed_in": "r²SCAN+rVV10", "starting_structure": "a calculated one from the Alexandria database"}, "ground_state": {"method": "r²SCAN+rVV10", "program": "dft", "energy_above_hull_meV_per_atom": 0, "band_gap_eV": 3.97, "band_gap_with_spin_orbit_eV": 3.69, "magnetic_order": "none"}, "notes_on_the_results": {"on_the_method": {"known_error": "In our tests on ten ionic halides to which it gave 4 to 6 eV, HSE06 was 1.1 to 2.6 eV narrower than the measured band gap."}}, "run_times": {"this_property": ["HSE06 single point with band energies (10 atoms, 12 k-points, bands at 3 k-points): 15 s on 16 vCPUs (Intel Xeon).", "HSE06 single point (10 atoms, 12 k-points): 8 s on 16 vCPUs (Intel Xeon).", "HSE06+SOC single point (10 atoms, 12 k-points): 50 s on 16 vCPUs (Intel Xeon).", "Together these used 19 vCPU-minutes."]}}